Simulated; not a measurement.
{"material": "GaSe-type GaInS₂ (S–In–Ga–S from the bottom) on GaSe-type GaInS₂ (S–Ga–In–S from the bottom), parallel", "series": ["One layer on GaSe-type GaInS₂ (S–Ga–In–S from the bottom), parallel, on a common lattice: the upper layer changes", "GaSe-type GaInS₂ (S–In–Ga–S from the bottom) on one layer, parallel, on a common lattice: the lower layer changes", "Bilayers of one compound, of GaSe's type, in which one layer is the mirror image of the other: the compound changes"], "method": "Plane-wave PAW DFT in VASP, with static nuclei and a dipole correction, for a free-standing stack. It's relaxed in r²SCAN+rVV10 at 480 eV and 12×12 k-points, and again in each of rev-vdW-DF2, optB86b-vdW and LDA, on that method's own lattice. The lattice is the lone layer's. HSE06-D3(BJ) gives single points on the r²SCAN+rVV10 structures, at 350 eV and 9×9 k-points. Levels are generalised Kohn–Sham ones, on the mesh and the lines of symmetry, or for HSE06 on its mesh and at the main method's edges and valleys. Spin–orbit coupling is left out unless it's named, and starts with spin were tried in r²SCAN+rVV10. Each layer's type of structure is assumed, and it may never have been made in that form. The whole upper layer is shifted along the cell's long diagonal, and at each shift only its mean place in the plane is held. Each stacking keeps its symmetry, which in the hollows is threefold. Barriers and stresses are read from a Fourier series through those energies and slopes. Real bilayers switch by moving their walls, so the barrier gives no coercive field. The FFT grids are set by hand, so that compared runs share them, and VASP warns wherever one is under its accurate size.", "definitions": "In the eclipsed stacking the facing anions lie over each other, and the hollow ones are a third and two thirds of the cell's long diagonal from it. A stacking's letters are its planes' sites from the bottom, with capitals for the anions and a space between layers. Two layers are parallel if the sites run the same way from the first plane of each to its second. The binding energy is against the layers alone on the same lattice, per area of one interface, and a spacing is between the facing planes of atoms. The potential's step is the electrostatic potential in the vacuum above less that below, and so is positive where the dipole points up. An electron's vacuum level is that much higher below than above. The polarisation is the dipole per area, which is ε₀ times the step. The moved electrons are those that cross the middle of a gap as the layers are put together.", "known_errors": ["Against measurements, r²SCAN+rVV10's mean absolute error, as a share of their mean, is 16% for the steps of BN's and four dichalcogenides' parallel stacks of 2 to 6 layers (chiefly Wang et al., arXiv:2108.07659, and Cao et al., arXiv:2407.20303; 14 values, mostly too low; 18% in changes between like cases, with 13 of 16 the right way; mark met); 2.8% for a BN bilayer's steps up to 1.7 GPa (arXiv:2609.30491; 5 values, mostly too high; 13% in changes between like cases, with 10 of 10 the right way; mark met); 6% for the splittings at K between the layers of WSe₂ (2 values; 36% in changes between like cases, with 1 of 1 the right way; mark met); 7% for bilayers' shear modes (10 values, mostly too low; 29% in changes between like cases, with 4 of 4 the right way; mark met); 6% for their breathing modes (7 values, mostly too low; 48% in changes between like cases, with 5 of 5 the right way; mark met); 51% for a shear wall's width in WS₂ (Weston et al., arXiv:1911.12664, who don't define it; 1 value, too high; mark missed); 0.3% for hexagonal layers' lattice constants, against their bulk crystals' (11 values, mostly too high; 2.2% in changes between like cases, with 53 of 53 the right way; mark met); 1.6% for the distances between layers' middles, against their bulk crystals' (13 values, mostly too high; 3.4% in changes between like cases, with 67 of 67 the right way; mark met). The marks are our own, and were set beforehand.", "Barriers and binding energies weren't checked against measurements. In an early sample of these bilayers, the bridge's energy differs from the RPA's by 6% (40 cases, and 30% at worst) in r²SCAN+rVV10, and by 77% (40 cases, mostly above, and 124% at worst) in HSE06-D3(BJ). Neither the RPA nor HSE06-D3(BJ) has its own spacings, on which that energy depends steeply.", "The LDA has no long-range dispersion. Its binding energies in an early sample of bilayers differ from r²SCAN+rVV10's by 34% (144 cases, mostly below, and 50% at worst).", "In an early sample, Quantum ESPRESSO differs from VASP by 7% (47 cases, mostly below, and at worst −9.9 against +1.9 mV) in the step, and 11% (56 cases, mostly below, and 18% at worst) in the bridge's energy. Each such percentage is the sum of the differences' sizes over the sum of the values'. A later case can differ by more than the sample's worst.", "A Janus layer's own step differs between the codes through Quantum ESPRESSO's potentials, which were made for PBE. In one MoSSe layer its step is 11% under VASP's with PseudoDojo's and 5% over with SG15's, while harder potentials move VASP's by under 2%.", "Band edges and gaps weren't checked against measurements. These methods' gaps, HSE06's included, are usually under a free layer's quasiparticle gap."], "layers_from_the_bottom": [{"layer": "GaSe-type GaInS₂ (S–Ga–In–S from the bottom)", "structure": "of GaSe's type", "r²SCAN+rVV10": {"own_lattice_constant_A": 3.709, "strain_percent": 0.0, "size_of_its_own_step_V": 0.405}}, {"layer": "GaSe-type GaInS₂ (S–In–Ga–S from the bottom)", "structure": "of GaSe's type", "r²SCAN+rVV10": {"own_lattice_constant_A": 3.709, "strain_percent": 0.0, "size_of_its_own_step_V": 0.405}}], "symmetry": "The two hollow stackings are each other's mirror images, with the same energy and opposite dipoles. So only the first is listed, and the bridge and the eclipsed stacking have no vertical dipole.", "lattice_constant_A": {"r²SCAN+rVV10": 3.709, "rev-vdW-DF2": 3.734, "optB86b-vdW": 3.724, "LDA": 3.66}, "binding_energy_in_the_lower_hollow_meV_per_A2": {"r²SCAN+rVV10": 15.19, "LDA": 9.03}, "stackings": {"first hollow": {"sites": "AbbA BccB", "spacing_A": {"r²SCAN+rVV10": 3.083, "rev-vdW-DF2": 3.001, "optB86b-vdW": 3.008, "LDA": 2.877}, "potential's_step_mV": {"r²SCAN+rVV10": 2.5, "rev-vdW-DF2": -3.8, "optB86b-vdW": -3.3, "LDA": -8.3, "HSE06-D3(BJ)": 3.5}, "upward_force_left_on_the_upper_layer_eV_per_A_per_cell": {"HSE06-D3(BJ)": -0.076}, "electrons_moved_up_1e12_per_cm2": {"r²SCAN+rVV10": [0.18]}, "rise_of_the_mean_potential_at_the_atoms_between_the_layers_mV": {"r²SCAN+rVV10": 2.3, "rev-vdW-DF2": -3.8, "rev-vdW-DF2 with spin–orbit coupling": -4.0, "optB86b-vdW": -3.1, "LDA": -8.9, "HSE06": 3.5}, "shear_mode_of_rigid_layers_per_cm": {"r²SCAN+rVV10": 14.6, "rev-vdW-DF2": 14.8, "optB86b-vdW": 14.8, "LDA": 15.6}, "breathing_mode_of_rigid_layers_per_cm": {"r²SCAN+rVV10": 27.7, "rev-vdW-DF2": 28.0, "optB86b-vdW": 28.0, "LDA": 28.2}, "gap_eV": {"r²SCAN+rVV10": 2.008, "rev-vdW-DF2": 1.405, "rev-vdW-DF2 with spin–orbit coupling": 1.403, "optB86b-vdW": 1.49, "LDA": 1.549, "HSE06": 2.481}, "valence_and_conduction_edges_against_the_vacuum_above_eV": {"r²SCAN+rVV10": [-6.125, -4.117], "rev-vdW-DF2": [-6.084, -4.68], "rev-vdW-DF2 with spin–orbit coupling": [-6.082, -4.679], "optB86b-vdW": [-6.054, -4.564], "LDA": [-5.978, -4.429], "HSE06": [-6.408, -3.927]}, "their_places": {"r²SCAN+rVV10": ["0.21 of the way from Γ to K, with 50% and 50% on the layers from the bottom", "Γ, with 49% and 51% on the layers from the bottom"], "rev-vdW-DF2 with spin–orbit coupling": ["0.21 of the way from Γ to K, with 50% and 50% on the layers from the bottom", "Γ, with 50% and 50% on the layers from the bottom"], "HSE06": ["0.21 of the way from Γ to K, with 50% and 50% on the layers from the bottom", "Γ, with 49% and 51% on the layers from the bottom"]}}, "bridge": {"sites": "midway between the hollows", "energy_over_the_first_hollow_meV_per_cell": {"r²SCAN+rVV10": 14.37, "LDA": 14.64, "HSE06-D3(BJ)": 21.84}, "spacing_A": {"r²SCAN+rVV10": 3.205, "LDA": 3.012}, "upward_force_left_on_the_upper_layer_eV_per_A_per_cell": {"HSE06-D3(BJ)": -0.078}}, "eclipsed": {"sites": "AbbA AbbA", "energy_over_the_first_hollow_meV_per_cell": {"r²SCAN+rVV10": 68.34, "optB86b-vdW": 72.07, "LDA": 57.79, "HSE06-D3(BJ)": 103.27}, "spacing_A": {"r²SCAN+rVV10": 3.722, "rev-vdW-DF2": 3.631, "optB86b-vdW": 3.62, "LDA": 3.596}, "upward_force_left_on_the_upper_layer_eV_per_A_per_cell": {"HSE06-D3(BJ)": -0.071}}}, "sliding_between_the_hollows": {"change_in_the_step_from_the_first_to_the_second_mV": {"r²SCAN+rVV10": -4.9, "rev-vdW-DF2": 7.6, "optB86b-vdW": 6.7, "LDA": 16.6, "HSE06-D3(BJ)": -7.0}, "half_the_change_in_polarisation_pC_per_m": {"r²SCAN+rVV10": 0.022, "rev-vdW-DF2": 0.034, "optB86b-vdW": 0.03, "LDA": 0.074, "HSE06-D3(BJ)": 0.031}, "methods_agree_on_that_change's_sign": "no", "barrier_from_the_lower_hollow_meV_per_cell": {"r²SCAN+rVV10": 14.37, "LDA": 14.64}, "barrier_from_the_lower_hollow_meV_per_A2": {"r²SCAN+rVV10": 1.206, "LDA": 1.262}, "largest_shear_stress_out_of_the_lower_hollow_MPa": {"r²SCAN+rVV10": 281.0, "optB86b-vdW": 297.0, "LDA": 305.0}}, "lone_wall_between_opposite_domains": {"model": "These are worked out from each method's sliding curve and the layer's stiffness, by the continuum Frenkel–Kontorova model of two flat sheets that share the strain, and not from a cell with a wall in it. A shear wall runs along the slip, and a tensile one across it. The width is the slip over its steepest gradient.", "layer's_C11_and_C12_N_per_m": {"r²SCAN+rVV10": [77.9, 22.3], "rev-vdW-DF2": [68.9, 17.7], "optB86b-vdW": [70.1, 18.3], "LDA": [76.4, 20.7]}, "shear_wall's_energy_eV_per_nm": {"r²SCAN+rVV10": 0.653, "rev-vdW-DF2": 0.64, "optB86b-vdW": 0.645, "LDA": 0.665}, "shear_wall's_width_nm": {"r²SCAN+rVV10": 4.06, "rev-vdW-DF2": 3.86, "optB86b-vdW": 3.85, "LDA": 3.92}, "tensile_wall's_energy_eV_per_nm": {"r²SCAN+rVV10": 1.093, "rev-vdW-DF2": 1.05, "optB86b-vdW": 1.061, "LDA": 1.102}, "tensile_wall's_width_nm": {"r²SCAN+rVV10": 6.8, "rev-vdW-DF2": 6.34, "optB86b-vdW": 6.34, "LDA": 6.5}}, "r²SCAN+rVV10_along_the_long_diagonal": {"shift_from_the_eclipsed_stacking_A": [0.0, 1.071, 2.142, 2.677, 3.212], "energy_meV_per_cell": [68.34, 42.83, 0.0, 8.11, 14.37], "spacing_A": [3.722, 3.443, 3.083, 3.147, 3.205], "potential's_step_mV": [0.0, 1.3, 2.5, 2.6, 0.0]}, "r²SCAN+rVV10_structure_in_the_first_hollow": {"cell_A": [[3.2124, -1.8547, 0.0], [3.2124, 1.8547, 0.0], [0.0, 0.0, 28.0]], "fractional_positions": {"S": "0.0000 0.0000 0.2698; 0.0000 0.0000 0.4450; 0.3333 0.3333 0.5551; 0.3333 0.3333 0.7302", "Ga": "0.3333 0.3333 0.3063; 0.6667 0.6667 0.6937", "In": "0.3333 0.3333 0.3998; 0.6667 0.6667 0.6002"}}, "run_times": ["r²SCAN+rVV10 relaxation in VASP, 3 runs (4 atoms): 318 to 598 s each on 8 vCPUs (AMD EPYC, Intel Xeon).", "r²SCAN+rVV10 relaxation in VASP, 4 runs (4 to 8 atoms): 334 to 797 s each on 16 vCPUs (AMD EPYC).", "r²SCAN+rVV10 relaxation in VASP, 4 runs (8 atoms): 398 to 808 s each on 32 vCPUs (AMD EPYC).", "r²SCAN+rVV10 single point and bands in VASP (8 atoms): 551 s on 32 vCPUs (AMD EPYC).", "r²SCAN+rVV10 single points in VASP (8 atoms): 1,064 s on 16 vCPUs (Intel Xeon).", "rev-vdW-DF2 relaxation in VASP, 6 runs (4 to 8 atoms): 107 to 455 s each on 8 vCPUs (AMD EPYC).", "rev-vdW-DF2 relaxation in VASP, 3 runs (8 atoms): 362 to 497 s each on 16 vCPUs (AMD EPYC).", "rev-vdW-DF2 single point and bands in VASP (8 atoms): 136 s on 16 vCPUs (AMD EPYC).", "rev-vdW-DF2 single point and bands with spin–orbit coupling in VASP (8 atoms): 719 s on 32 vCPUs (AMD EPYC).", "rev-vdW-DF2 single points in VASP (8 atoms): 634 s on 8 vCPUs (Intel Xeon).", "optB86b-vdW relaxation in VASP, 6 runs (4 to 8 atoms): 60 to 411 s each on 8 vCPUs (AMD EPYC, Intel Xeon).", "optB86b-vdW relaxation in VASP, 3 runs (8 atoms): 325 to 421 s each on 16 vCPUs (AMD EPYC).", "optB86b-vdW single point and bands in VASP (8 atoms): 136 s on 16 vCPUs (AMD EPYC).", "optB86b-vdW single points in VASP (8 atoms): 713 s on 8 vCPUs (Intel Xeon).", "LDA relaxation in VASP, 6 runs (4 to 8 atoms): 72 to 524 s each on 8 vCPUs (AMD EPYC).", "LDA relaxation in VASP, 3 runs (8 atoms): 313 to 331 s each on 16 vCPUs (AMD EPYC).", "LDA single point and bands in VASP (8 atoms): 127 s on 16 vCPUs (AMD EPYC).", "LDA single points in VASP (8 atoms): 461 s on 8 vCPUs (Intel Xeon).", "HSE06-D3(BJ) single point in VASP, 3 runs (8 atoms): 1,673 to 2,944 s each on 32 vCPUs (AMD EPYC).", "r²SCAN+rVV10 single points with spin in VASP (8 atoms): 740 s on 16 vCPUs (AMD EPYC).", "r²SCAN+rVV10 single points of the layers, together and alone, in VASP (8 atoms): 448 s on 16 vCPUs (AMD EPYC)."]}